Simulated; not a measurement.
{"formula": "TlUSbO6", "space_group": "Imma", "property": "orbital make-up of the electronic states", "method": {"name": "r²SCAN, with Löwdin's projections of the states", "program": "our DFT code", "known_error": "In our tests on 61 crystals, our DFT code and VASP agreed within 0.05 eV on a centre and 1 point on a share nine times in ten, but another choice of orbitals often changes a share by 10 to 60% of itself, and typically moves a centre by 0.1 eV, or by 0.3 for an early metal's d and 0.7 for a metal's p."}, "notes": ["Our DFT code projects the states on free atoms' orbitals, made orthogonal by Löwdin's method, and our own script averages over energy, so counts and shares are approximate.", "A shell's centre is the mean energy of the middle 80% of its filled states, over all its element's atoms, and its marks are the means around their 10% and 90% points. Its count includes its share of the bonds, so a formally empty shell has one too.", "What a shell has below the lowest energy that is counted, as in the 2s bands of N, O and F, is left out, so its count can be short.", "Energies are from the valence-band top, and states are counted down to −12 eV, or −17 for Tl 6s and Sb 5s. A shell may have gaps between its marks, so its centre is a mean and needn't be a level. Weight in a distant band can pull a mark far out, and the centre too.", "In reality the 5f states of U are much changed by spin–orbit coupling and by correlation, which are left out, so their figures are only a rough guide.", "The shares of the highest filled and the lowest empty state are means over any states that are degenerate with them. Those within 0.3 eV can differ, since a flatter band nearby can outweigh that state.", "The rest of the states lies in shells that aren't named, such as most elements' outer s, or in no orbital, as between the atoms. Most metals' empty p shells aren't projected on, so their neighbours' counts and shares take in part of that weight.", "The d shell of U is wide enough to take in part of the neighbours' states, so its weight in the filled states can be too high.", "These states are calculated without spin–orbit coupling, which would split Sb 5p and Tl 6p.", "The remaining notes are on the crystal's structure and ground state.", "Where empty 5f levels set the gap, that in r²SCAN can be far narrower than a hybrid functional's, and we haven't tested it against measurement.", "With spin–orbit coupling a gap in r²SCAN is usually too narrow, so it needn't be nearer the real one than the gap without."], "structure": {"cell": {"a": 7.35, "b": 7.9, "c": 10.759}, "sites": [["Tl", "4e", 0, 0.25, 0.5582], ["U", "4a", 0, 0, 0], ["Sb", "4c", 0.25, 0.25, 0.25], ["O", "4e", 0, 0.25, 0.3157], ["O", "4e", 0, 0.25, 0.9344], ["O", "16j", 0.1982, 0.0729, 0.1242]], "relaxed_in": "r²SCAN", "starting_structure": "a calculated one from the Alexandria database"}, "values": {"filled_shells": {"Tl 6s": {"electrons_per_atom": 1.9, "centre_eV": -2.98, "lower_mark_eV": -4.5, "upper_mark_eV": -1.1}, "Tl 6p": {"electrons_per_atom": 0.4, "centre_eV": -2.3, "lower_mark_eV": -4.2, "upper_mark_eV": -1.1}, "U 6d": {"electrons_per_atom": 1.7, "centre_eV": -3.34, "lower_mark_eV": -5.1, "upper_mark_eV": -1.7}, "U 5f": {"electrons_per_atom": 2.4, "centre_eV": -2.01, "lower_mark_eV": -3.6, "upper_mark_eV": -0.8}, "Sb 5s": {"electrons_per_atom": 0.7, "centre_eV": -8.0, "lower_mark_eV": -12.4, "upper_mark_eV": -5.4}, "Sb 5p": {"electrons_per_atom": 1.0, "centre_eV": -4.6, "lower_mark_eV": -6.0, "upper_mark_eV": -2.3}, "O 2p": {"electrons_per_atom": 4.7, "centre_eV": -2.21, "lower_mark_eV": -4.9, "upper_mark_eV": -0.6}}, "shares_within_0.3_eV_of_the_valence_band_top_percent": {"O 2p": 87, "U 5f": 6, "the rest": 6}, "shares_within_0.3_eV_of_the_conduction_band_bottom_percent": {"U 5f": 99}, "shares_of_the_highest_filled_state_percent": {"O 2p": 90, "U 5f": 2, "Tl 6s": 1, "Tl 6p": 1, "the rest": 6}, "shares_of_the_lowest_empty_state_percent": {"U 5f": 98, "Tl 6p": 1, "O 2p": 1}}, "ground_state": {"method": "r²SCAN", "program": "our DFT code", "energy_above_hull_meV_per_atom": 12, "magnetic_order": "none"}, "run_times": {"this_property": ["Our DFT code, r²SCAN single point with density of states (18 atoms, 4×4×4 k-mesh, 9×9×9 k-mesh for the density of states): 90 s on 16 vCPUs (Intel Xeon)."]}}